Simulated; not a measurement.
{"formula": "Ag2C2O5", "space_group": "P1", "property": "orbital make-up of the electronic states", "method": {"name": "r²SCAN, with Löwdin's projections of the states", "program": "our DFT code", "known_error": "In our tests on 61 crystals, our DFT code and VASP agreed within 0.05 eV on a centre and 1 point on a share nine times in ten, but another choice of orbitals often changes a share by 10 to 60% of itself, and typically moves a centre by 0.1 eV, or by 0.3 for an early metal's d and 0.7 for a metal's p."}, "notes": ["Our DFT code projects the states on free atoms' orbitals, made orthogonal by Löwdin's method, and our own script averages over energy, so counts and shares are approximate.", "A shell's centre is the mean energy of the middle 80% of its filled states, over all its element's atoms, and its marks are the means around their 10% and 90% points. Its count includes its share of the bonds, so a formally empty shell has one too.", "What a shell has below the lowest energy that is counted, as in the 2s bands of N, O and F, is left out, so its count can be short.", "Energies are from the valence-band top, and states are counted down to −12 eV. A shell may have gaps between its marks, so its centre is a mean and needn't be a level. Weight in a distant band can pull a mark far out, and the centre too.", "The shares of the highest filled and the lowest empty state are means over any states that are degenerate with them. Those within 0.3 eV can differ, since a flatter band nearby can outweigh that state.", "The remaining notes are on the crystal's structure and ground state.", "r²SCAN puts Cu's and Ag's filled d levels too high, so such a compound's gap is typically 0.8 to 1.5 eV too narrow, and can close."], "caution": "Some of these results are doubtful; see the notes after them.", "values": {"filled_shells": {"Ag 4d": {"electrons_per_atom": 9.9, "centre_eV": -1.61, "lower_mark_eV": -3.2, "upper_mark_eV": -0.6}, "C 2p": {"electrons_per_atom": 1.3, "centre_eV": -6.89, "lower_mark_eV": -8.0, "upper_mark_eV": -4.5}, "O 2p": {"electrons_per_atom": 4.5, "centre_eV": -4.39, "lower_mark_eV": -8.0, "upper_mark_eV": -1.2}}, "shares_within_0.3_eV_of_the_valence_band_top_percent": {"Ag 4d": 58, "O 2p": 39, "C 2p": 1, "the rest": 2}, "shares_within_0.3_eV_of_the_conduction_band_bottom_percent": {"O 2p": 4, "Ag 4d": 3, "the rest": 92}, "shares_of_the_highest_filled_state_percent": {"Ag 4d": 58, "O 2p": 41, "the rest": 1}, "shares_of_the_lowest_empty_state_percent": {"Ag 4d": 4, "O 2p": 3, "the rest": 94}}, "structure": {"cell": {"a": 3.791, "b": 5.283, "c": 5.696, "alpha": 75.92, "beta": 96.84, "gamma": 88.52}, "sites": [["Ag", "1a", 0, 0, 0], ["Ag", "1a", 0.2675, 0.2363, 0.3981], ["C", "1a", 0.3865, 0.5091, 0.8612], ["C", "1a", 0.6874, 0.7071, 0.5007], ["O", "1a", 0.217, 0.5777, 1.0126], ["O", "1a", 0.4921, 0.7223, 0.6932], ["O", "1a", 0.453, 0.2805, 0.8475], ["O", "1a", 0.7106, 0.9319, 0.3659], ["O", "1a", 0.8074, 0.4953, 0.4831]], "relaxed_in": "r²SCAN", "starting_structure": "a calculated one from the Alexandria database"}, "ground_state": {"method": "r²SCAN", "program": "our DFT code", "energy_above_hull_meV_per_atom": 80, "magnetic_order": "none"}, "notes_on_the_results": {"notes": ["The rest of the states lies in shells that aren't named, such as most elements' outer s, or in no orbital, as between the atoms. At the conduction-band bottom it is so large that the named shells are a poor description. Most metals' empty p shells aren't projected on, so their neighbours' counts and shares take in part of that weight.", "The remaining notes are on the crystal's structure and ground state.", "The crystal's relaxation moved far from the starting structure."]}, "run_times": {"this_property": ["Our DFT code, r²SCAN single point with density of states (9 atoms, 175 k-points, 1,650-point k-mesh for the density of states): 27 s on 16 vCPUs (AMD EPYC)."]}}